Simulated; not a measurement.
{"formula": "BiCoTeO6", "space_group": "P-31c", "property": "band gap", "method": {"name": "HSE06, without phonons or spin–orbit coupling, but for the values that name the coupling", "program": "dft", "known_error": "In our tests on eight compounds of Cr, Fe, Co or Ni without moments, HSE06's gap was always wider than the measured one, by 0.5 to 2.3 eV, about as much as it lay above plain r²SCAN's."}, "notes": ["If this gap lies between the filled and the empty d levels of Co, HSE06 may overstate it, since in pyrite it sets such levels over 1 eV farther apart than GW does (Zhang and Jiang, 2021, Front. Chem. 9, 747972).", "The change that spin–orbit coupling makes to the gap is from HSE06 made self-consistent with it."], "structure": {"cell": {"a": 5.06, "c": 10.075}, "sites": [["Bi", "2b", 0, 0, 0], ["Co", "2c", "1/3", "2/3", 0.25], ["Te", "2d", "2/3", "1/3", 0.25], ["O", "12i", 0.0029, 0.3726, 0.1442]], "relaxed_in": "r²SCAN+U (U = 2.3 eV on Co)", "starting_structure": "a calculated one from the Alexandria database"}, "values": {"band_gap_eV": 3.22, "gap_type": "indirect", "valence_top_at": "Γ", "conduction_bottom_at": "M", "least_direct_gap_eV": 3.36, "least_direct_gap_at": "M", "band_gap_with_spin_orbit_eV": 2.98, "least_direct_gap_with_spin_orbit_eV": 3.13}, "ground_state": {"method": "r²SCAN+U", "program": "dft", "energy_above_hull_meV_per_atom": 0, "band_gap_eV": 2.37, "band_gap_with_spin_orbit_eV": 2.19, "magnetic_order": "none"}, "run_times": {"this_property": ["HSE06 single point with band energies, 2 runs (18 atoms, 48 k-points): 13 s (bands at 1 k-point) and 32 s (bands at 4 k-points) on 16 vCPUs (AMD EPYC).", "r²SCAN single point, 2 runs (18 atoms): 9 s (48 k-points) and 18 s (256 k-points) on 4 vCPUs (AMD EPYC).", "r²SCAN single point with band energies, 2 runs (18 atoms, 48 k-points): 11 s (bands at 20 k-points) and 15 s (bands at 35 k-points) on 4 vCPUs (AMD EPYC).", "r²SCAN+SOC single point with band energies (18 atoms, 32 k-points, with a search for the band edges over many further k-points): 6 s on 16 vCPUs (AMD EPYC).", "HSE06+SOC single point with band energies (18 atoms, 48 k-points, bands at 1 k-point): 1.7 min on 32 vCPUs (AMD EPYC).", "Together these used 73 vCPU-minutes.", "Of these, the runs added for a hybrid functional (methods run: HSE06) used 3.5 vCPU-minutes.", "Of these, the runs added for HSE06 with spin–orbit coupling (methods run: r²SCAN, HSE06, r²SCAN+SOC, HSE06+SOC) used 69 vCPU-minutes.", "A calculation may also rest on runs that weren't added for it."]}}